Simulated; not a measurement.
{"formula": "Al8SbAs7", "space_group": "F-43m", "property": "point defect", "of": {"defect": "interstitial As"}, "method": {"name": "HSE06 supercell at one k-point, with the atoms relaxed from where r²SCAN left them after a search in PBEsol, and corrected for its size, with r²SCAN's changes of energy in a larger supercell of 128 atoms", "program": "VASP 6.6.1, with our DFT code for the band gap and the permittivities, and pydefect 0.10.1 for the correction", "known_error": "This sort of defect wasn't checked systematically, but donors' levels deeper than 0.1 eV were 0.3 eV from measured ones on average, and anion vacancies' 0.5 eV; it binds localised holes less deeply than our study in r²SCAN, by up to 2 eV in the widest gaps; those tests had no larger supercell and no relaxation in the hybrid."}, "notes": ["Each charge's spin was chosen in PBEsol, at a k-point that splits degenerate levels, so a higher one may be the true one. Only its likeliest places were calculated, so a lower one may have been missed. Only the nearest neighbours are listed, so longer bonds may be left out.", "The remaining notes are on the crystal's structure and ground state.", "The gap in r²SCAN is typically 20 to 30% too narrow, by our tests.", "With spin–orbit coupling a gap in r²SCAN is usually too narrow, so it needn't be nearer the real one than the gap without."], "caution": "Some of these results are doubtful; see the notes after them.", "values": {"host_band_gap_eV": 1.69, "stable_charges": [1, 0, -1], "transition_levels": [{"charges": "+1/0", "above_valence_band_eV": 0.85, "below_conduction_band_eV": 0.85}, {"charges": "0/-1", "above_valence_band_eV": 0.95, "below_conduction_band_eV": 0.74}], "capture_of_a_carrier": {"charge_before": 0, "captures": "hole", "zero_phonon_line_eV": 0.85, "relaxation_energy_eV": 0.71, "mean_phonon_energy_meV": null, "huang_rhys_factor": null, "classical_barrier_to_nonradiative_capture_eV": null, "emission_peak_if_radiative_eV": null, "emission_width_at_300_K_eV": null}}, "structure": {"cell": {"a": 11.485}, "sites": [["Al", "16e", 0.13, 0.13, 0.13], ["Al", "16e", 0.6246, 0.6246, 0.6246], ["Sb", "4a", 0, 0, 0], ["As", "4b", 0.5, 0.5, 0.5], ["As", "24g", 0.5004, 0.25, 0.25]], "relaxed_in": "r²SCAN", "starting_structure": "an ordered model of a disordered alloy, made by putting other elements into a structure from the Materials Project or the Crystallography Open Database and relaxing it with the learned potential PET-OMat"}, "ground_state": {"method": "r²SCAN", "program": "our DFT code", "energy_above_hull_meV_per_atom": 20, "magnetic_order": "none"}, "notes_on_the_results": {"notes": ["Charges from +1 to −3 were calculated, in a supercell of 64 atoms whose images lie 11.5 Å apart. There, at one mean-value k-point, away from Γ, VASP relaxed 40 defect structures with PBEsol, and then, with r²SCAN, the best at each charge that the defect held. A relaxation stops, often at its first step in the second functional, once it is predicted to gain under 4 meV more in the first or 8 meV in the second, and that gain is counted. One that runs out of steps may have up to 50 meV left. The size correction (after Kumagai and Oba) uses a static permittivity of 10.5.", "VASP then relaxed the perfect cell and six of the defect's structures in HSE06, on the same lattice. The perfect cell's atoms moved by up to 0.01 Å, which gained 0.01 eV, and the defect's structures were given the same moves beforehand. The valence-band top is the perfect cell's highest level, moved by r²SCAN's step from its k-point to the true top. The gap of 1.69 eV is HSE06's by our DFT code on r²SCAN's structure, plus the 0.04 eV by which relaxing widened it at the cell's k-point. These values leave out spin–orbit coupling, which narrows the ground state's gap by 0.12 eV.", "With r²SCAN, VASP also relaxed the states that are stable or nearly so in a larger supercell, of 128 atoms whose images lie 16.2 Å apart, and corrected them likewise. That changed their energies by +0.02 eV at +1, +0.10 eV at 0 and +0.16 eV at −1. HSE06 wasn't run in that cell, and its energies at those charges are given the same changes.", "As the Fermi level rises through the gap, the defect's charge goes from +1 to 0, then −1. (+1/0) lies 0.85 eV above the valence-band top and 0.85 eV below the conduction-band bottom. (0/−1) lies 0.95 eV above the valence-band top and 0.74 eV below the conduction-band bottom.", "Counting from the valence-band top, the study from r²SCAN's energies, in HSE06's gap of 1.65 eV on r²SCAN's structure, has (+1/0) unsettled at 0.73 eV; (0/−1) at 0.93 eV. That study's energy at a charge of 0 isn't plain r²SCAN's, whose self-interaction tends to spread a carrier. The trapped hole's energy is taken from its orbital, as calculated in the same structure without that carrier.", "At a charge of −1, it has 3 Al at 2.33 to 2.52 Å and 1 As at 2.46 Å, and one As atom has moved 1.3 Å away from it. At a charge of 0, with one unpaired electron and 64% of the atoms' spin on two As, it has 1 As at 2.37 Å and 3 Al at 2.38 to 2.61 Å, and one As atom has moved 1.2 Å away from it. At a charge of +1, it has 1 Al at 2.32 Å and 2 As at 2.45 to 2.49 Å, and one Al atom has moved 1.0 Å away from it.", "The defect's own relaxation in HSE06 gained 0.01 eV at +1, 0.01 eV at 0, 0.01 eV at −1, 0.02 eV at −2 and 0.01 eV at −3. With self-interaction taken out, the study in r²SCAN traps a hole 0.93 eV from the valence-band top, at a charge of 0. Methods can differ by half an eV or more on such a carrier, even on one structure.", "At a charge of 0 the defect can capture a hole from the valence-band top, which frees 0.85 eV. The atoms then rearrange, by 35.6 amu^½ Å in mass-weighted distance, and give 0.71 eV to phonons, so the emission peaks at 0.13 eV. Of that relaxation, 0.04 eV is the correction for the cell's size, mostly for the ions' polarisation beyond it. The motion and its forces are only those within the cell. An atom moves by 1.5 Å or more, so that distance is too long if a like site lies nearer. By the forces that set off that motion, the phonons' mean energy is 17 meV, and so the Huang–Rhys factor is 42. That makes the band 0.26 eV wide at half its height in the cold, and 0.46 eV at 300 K. The two states' parabolas cross 0.01 eV up, which is the classical barrier to capture without light. Any error in HSE06's gap passes into these energies. One pair of parabolas doesn't describe so long a move, so the phonons' energy, the Huang–Rhys factor and the barrier can't be trusted. By these energies so much of what the capture frees goes to phonons that it would hardly give light, so its peak and width are only for information. In our one test, HSE06 put the emission of C in GaN 0.6 eV too low.", "The charge 0 is stable by only 0.05 eV, which is within this method's error, so it may not be stable at all."]}, "run_times": {"this_property": ["Our DFT code, r²SCAN single point (16 atoms, 3×3×3 k-mesh): 7 s on 4 vCPUs (AMD EPYC).", "Our DFT code, HSE06 single point (16 atoms, 4×4×4 k-mesh): 30 s on 16 vCPUs (AMD EPYC).", "Our DFT code, r²SCAN single point with band energies (16 atoms, 4×4×4 k-mesh, bands at 4 k-points): 11 s on 4 vCPUs (AMD EPYC).", "Our DFT code, r²SCAN DFPT Γ-point phonons, permittivity and Born charges with their ground state (16 atoms, 4×4×4 k-mesh, 4×4×4 k-mesh for the density and further k-points of its own for the field's response): 36 s on 16 vCPUs (AMD EPYC).", "pydefect, finite-size charge corrections, 56 runs: 2 to 5 s each on 4 vCPUs, summing to 2.0 min.", "Its runs, timed or not, include those on the perfect crystal, and the semilocal search for the defect's structures."]}}